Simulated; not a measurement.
{"reaction": "Hf(NMe2)3(OSiH3) → Hf(NMe2)3 + OSiH3", "what": "Loss of OSiH3 from tris(dimethylamido)(siloxo)hafnium as a radical, in the gas", "ligands": {"NMe2": "dimethylamido", "OSiH3": "siloxo"}, "about": "Each species is calculated as one uncharged molecule in vacuum, in its lowest form found, whatever its form in a real solid, liquid or vapour. Molecules are chosen to fill series, and some have never been made.", "series": ["Loss of OSiH3 from M(NMe2)3(OSiH3) as a radical, in the gas", "Loss of X from Hf(NMe2)3X as a radical, in the gas"], "method": {"program": "The DFT code, in Gaussian basis sets, with all electrons and scalar relativity (X2C).", "structures": "Shapes, conformers and spins were searched with the learned potential OrbMol-v2. The lowest few of each spin were then relaxed in PBE0-D3(BJ), which also gave the harmonic vibrations. That used x2c-TZVPPall on C and H, and the energies' basis on other atoms.", "energies": "Single points on those structures, each with a search for lower electronic states, in x2c-TZVPPall (quadruple zeta from K on) with added diffuse functions, and with no counterpoise correction. Open shells are unrestricted, and so is a singlet where that lowers it. Each species has the spin that is lowest in ωB97M-V, which is the main method. ωB97M(2) is a double hybrid. Its second-order term can fail badly for a partly filled d shell, above all in the first row.", "CCSD(T)": "On restricted Hartree–Fock orbitals, in x2c-TZVPPall, plus MP2's change on going to x2c-QZVPPall with added diffuse functions. Hf to Hg instead have cc-pwCVTZ-PP and cc-pwCVQZ-PP, with core potentials. The valence is correlated, with any shells just under it, and the rest is frozen. It isn't extrapolated to a complete basis.", "thermal_terms": "An ideal gas at 1 bar, of rigid rotors with PBE0-D3(BJ)'s unscaled harmonic vibrations. The entropy of modes under about 100 cm⁻¹ is damped by Grimme's formula. Only one conformer counts, so entropies and free energies of floppy molecules are rough. All the methods share these terms, and the spin–orbit shift.", "charges_and_bond_orders": "Intrinsic charges and spin populations come from the DFT code's own form of intrinsic atomic orbitals, and bond orders are Wiberg–Mayer indices in similar orbitals.", "spin_orbit_coupling": "Its shift is that of self-consistent two-component PBE0, in a triple-zeta basis with spin–orbit core potentials on heavy atoms. A light degenerate radical has its first-order lowering instead, and a free F, Cl or Br atom has its hydride's shift plus that lowering (an atom's from the DFT code's built-in PBE atom)."}, "check_against_measurements": "This reaction counts as unchecked, as the check had too few cases like it. On 30 measured transition metals' bond enthalpies (nearly all to F, Cl or methyl, and none of them to Zr or Hf), ωB97M-V is off by a mean of 18 kJ/mol (4.8%), and passes the marks that were set beforehand.", "check_of_the_search": "Of 139 random reactions that were searched again, with 2.5 times the effort and other random starts, 0 of 263 species and 2 of 32 saddles came out over 4 kJ/mol lower. The largest fall in a barrier was 41 kJ/mol (13%). The reaction enthalpies moved by a mean of 0.1 kJ/mol (0.04%). That leaves out 1 whose repeat hadn't ended.", "products_less_reactants": {"enthalpy_at_298_K_kJ_per_mol": {"ωB97M-V": 590.7, "PBE0-D3(BJ)": 567.3, "r²SCAN-D4": 564.5, "ωB97M(2)": 594.3, "CCSD(T)": 600.0}, "agreement": "The 5 values agree on its sign. They span 35 kJ/mol, or 6% of ωB97M-V's.", "its_parts_kJ_per_mol": {"ωB97M-V electronic energy": 600.3, "spin–orbit shift": -0.8, "PBE0-D3(BJ) zero-point energy": -8.8, "heating to 298 K": -0.1}, "PBE0-D3(BJ)_entropy_at_298_K_J_per_mol_K": 165, "ωB97M-V_Gibbs_energy_at_1_bar_kJ_per_mol": {"298 K": 542, "500 K": 505, "700 K": 468}, "D3(BJ)_dispersion's_part_of_PBE0's_value_kJ_per_mol": 13.0}, "the_broken_bond_in_PBE0-D3(BJ)": {"ligand": "OSiH3", "distances_Å": {"Hf–O": 1.967}, "bond_order": 0.84, "relaxed_force_constant_N_per_m": 326, "ligand's_intrinsic_charge_e": -0.47, "ligand's_Bader_charge_e": -0.73, "electronic_energy_to_part_the_unrelaxed_fragments_kJ_per_mol": 597, "their_relaxation_afterwards_kJ_per_mol": {"the rest": -14, "the ligand": -7}}, "ceilings_on_the_rate": {"method": "A rough ceiling, as no path was searched: the equilibrium constant, times the rate at which the two products would rejoin if every collision of hard spheres 5 Å across did so, and at most kT/h. A barrier to rejoining, a change of spin or the need to line up makes the real rate lower, perhaps by powers of ten. It's the forward rate alone, in the high-pressure limit, so a small molecule at a reactor's pressure can be far slower, and a surface far faster. The rates aren't checked against measurements, and an error of 10 kJ/mol changes one 8-fold at 300 °C. The methods share their entropies, whose error can be tenfold too, and isn't in the spread.", "200 °C": {"log10_of_the_rate_per_s": {"ωB97M-V": -46.5, "PBE0-D3(BJ)": -43.9, "r²SCAN-D4": -43.6, "ωB97M(2)": -46.9, "CCSD(T)": -47.5}, "spread_across_methods_in_powers_of_ten": 3.9, "in_ωB97M-V": {"set_by": "the products' parting", "ΔH_kJ_per_mol": 589, "log10_of_the_prefactor_of_exp(−ΔH/RT)_per_s": 18.5}}, "300 °C": {"log10_of_the_rate_per_s": {"ωB97M-V": -35.1, "PBE0-D3(BJ)": -32.9, "r²SCAN-D4": -32.7, "ωB97M(2)": -35.4, "CCSD(T)": -35.9}, "spread_across_methods_in_powers_of_ten": 3.2, "in_ωB97M-V": {"set_by": "the products' parting", "ΔH_kJ_per_mol": 588, "log10_of_the_prefactor_of_exp(−ΔH/RT)_per_s": 18.5}}, "400 °C": {"log10_of_the_rate_per_s": {"ωB97M-V": -27.0, "PBE0-D3(BJ)": -25.2, "r²SCAN-D4": -25.0, "ωB97M(2)": -27.3, "CCSD(T)": -27.7}, "spread_across_methods_in_powers_of_ten": 2.8, "in_ωB97M-V": {"set_by": "the products' parting", "ΔH_kJ_per_mol": 587, "log10_of_the_prefactor_of_exp(−ΔH/RT)_per_s": 18.5}}}, "species": [{"species": "Hf(NMe2)3(OSiH3)", "name": "tris(dimethylamido)(siloxo)hafnium", "formula": "C6H21HfN3OSi", "spin": "singlet", "starts_relaxed": {"by the learned potential": 32, "by DFT, until clearly higher": 2}, "in_PBE0-D3(BJ)": {"bonds_to_the_centre": [{"ligand": "NMe2", "count": 3, "distances_Å": {"Hf–N": 2.023}, "bond_order": 0.98, "relaxed_force_constant_N_per_m": 314, "ligand's_intrinsic_charge_e": -0.32}, {"ligand": "OSiH3", "count": 1, "distances_Å": {"Hf–O": 1.967}, "bond_order": 0.84, "relaxed_force_constant_N_per_m": 326, "ligand's_intrinsic_charge_e": -0.47}], "angles_degrees": {"N–Hf–N": [108], "N–Hf–O": [111]}, "centre's_charge_e": {"intrinsic": 1.43, "Bader": 2.5}, "dipole_moment_D": 1.53, "highest_filled_level_eV": -6.12, "orbital_gap_eV": 5.74, "zero_point_energy_kJ_per_mol": 715.7, "entropy_at_298_K_J_per_mol_K": 620, "strongest_harmonic_infrared_bands_[cm⁻¹,km/mol]": [[973, 655], [988, 380], [1053, 420], [2192, 299], [2970, 660]], "atoms_Å": "Hf 0.000 0.000 0.000; C 1.719 -2.256 -1.389; N 0.772 -1.174 -1.455; C 0.378 -0.867 -2.811; H 2.635 -2.031 -1.955; H 2.003 -2.451 -0.353; H 1.303 -3.185 -1.804; H -0.332 -0.032 -2.836; H -0.113 -1.722 -3.297; H 1.236 -0.580 -3.434; C 0.492 -1.117 2.911; N 0.957 -0.443 1.727; C 2.313 0.037 1.862; H 0.524 -0.461 3.793; H 1.106 -1.998 3.142; H -0.538 -1.454 2.779; H 3.022 -0.785 2.033; H 2.639 0.558 0.954; H 2.419 0.745 2.696; C -2.731 -1.544 -0.381; N -1.947 -0.502 0.228; C -2.731 0.346 1.095; H -2.110 -2.155 -1.038; H -3.558 -1.135 -0.980; H -3.178 -2.208 0.372; H -2.114 1.138 1.536; H -3.172 -0.219 1.928; H -3.553 0.839 0.557; Si 0.335 3.463 -0.869; O 0.195 1.904 -0.452; H -0.103 3.672 -2.277; H 1.748 3.915 -0.749; H -0.505 4.321 0.011"}}, {"species": "Hf(NMe2)3", "name": "tris(dimethylamido)hafnium", "formula": "C6H18HfN3", "spin": "doublet", "⟨S²⟩_in_ωB97M-V": 0.752, "starts_relaxed": {"by the learned potential": 32, "by DFT, until clearly higher": 1}, "in_PBE0-D3(BJ)": {"bonds_to_the_centre": [{"ligand": "NMe2", "count": 3, "distances_Å": {"Hf–N": 2.024}, "bond_order": 1.01, "relaxed_force_constant_N_per_m": 302, "ligand's_intrinsic_charge_e": -0.33}], "angles_degrees": {"N–Hf–N": [120]}, "centre's_charge_e": {"intrinsic": 0.98, "Bader": 1.86}, "centre's_intrinsic_spin_population": 1.04, "dipole_moment_D": 0.32, "highest_filled_level_eV": -4.0, "orbital_gap_eV": 3.04, "zero_point_energy_kJ_per_mol": 639.5, "entropy_at_298_K_J_per_mol_K": 534, "strongest_harmonic_infrared_bands_[cm⁻¹,km/mol]": [[984, 354], [1293, 151], [2971, 678], [3010, 225], [3069, 131]], "atoms_Å": "Hf 0.000 0.000 0.000; C 2.575 1.302 -0.858; N 1.780 0.101 -0.957; C 2.414 -0.897 -1.779; H 2.723 1.781 -1.837; H 3.569 1.097 -0.437; H 2.100 2.036 -0.198; H 3.382 -1.215 -1.366; H 2.600 -0.523 -2.796; H 1.783 -1.784 -1.875; C -2.120 1.656 1.350; N -0.992 1.705 0.450; C -0.739 3.041 -0.024; H -1.969 2.306 2.224; H -3.052 1.972 0.860; H -2.275 0.643 1.735; H 0.094 3.054 -0.732; H -1.612 3.456 -0.546; H -0.493 3.728 0.798; C -0.179 -3.003 0.102; N -0.945 -1.782 0.170; C -2.350 -2.036 0.350; H 0.892 -2.793 0.006; H -0.301 -3.609 1.011; H -0.474 -3.627 -0.754; H -2.553 -2.567 1.292; H -2.920 -1.104 0.363; H -2.756 -2.652 -0.465"}}, {"species": "OSiH3", "name": "siloxyl radical", "formula": "H3OSi", "smiles": "[O][SiH3]", "spin": "doublet", "⟨S²⟩_in_ωB97M-V": 0.754}], "run_times": ["search over shapes, conformers and spins, with the learned potential OrbMol-v2, 3 runs (5 to 33 atoms): 13 to 295 s each on 4 vCPUs (AMD EPYC).", "PBE0-D3(BJ) relaxations and vibrations, in the DFT code, 2 runs (28 to 33 atoms): 367 to 730 s each on 16 vCPUs (AMD EPYC).", "single points in four functionals, with PBE0's charges and bond orders, in the DFT code, 2 runs (28 to 33 atoms): 234 to 248 s each on 16 vCPUs (AMD EPYC).", "PBE0-D3(BJ) relaxations and vibrations, in the DFT code (5 atoms): 57 s on 4 vCPUs (AMD EPYC).", "single points in four functionals, with PBE0's charges and bond orders, in the DFT code (5 atoms): 24 s on 4 vCPUs (AMD EPYC).", "PBE0 single points without and with spin–orbit coupling, in the DFT code (33 atoms): 43 s on 16 vCPUs (AMD EPYC).", "CCSD(T) in a triple-zeta basis, and MP2 in a quadruple-zeta one, in the DFT code (33 atoms): 72 s on one H200.", "PBE0 single points without and with spin–orbit coupling, in the DFT code (28 atoms): 122 s on 8 vCPUs (AMD EPYC).", "CCSD(T) in a triple-zeta basis, and MP2 in a quadruple-zeta one, in the DFT code (28 atoms): 174 s on one H100.", "PBE0 single points without and with spin–orbit coupling, in the DFT code (5 atoms): 15 s on 4 vCPUs (AMD EPYC).", "CCSD(T) in a triple-zeta basis, and MP2 in a quadruple-zeta one, in the DFT code (5 atoms): 19 s on 4 vCPUs (AMD EPYC).", "PBE0-D3(BJ) single points of the two unrelaxed fragments, in the DFT code (28 atoms): 54 s on 8 vCPUs (AMD EPYC)."]}